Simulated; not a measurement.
{"formula": "MoRh6Zn5", "space_group": "Cmmm", "property": "optical response and colour of a metal", "method": {"name": "r²SCAN", "program": "dft", "known_error": "In our tests on 21 metals, its reflectance near 633 nm missed the measured one by 4 percentage points in the median, but by 19 to 28 in copper, TiN and AuAl₂, and in an earlier test by 38 in VN."}, "notes": ["The spectrum is that of independent particles, without local fields or spin–orbit coupling. The free electrons' damping isn't calculated, but taken as 0.1 eV. The transitions between bands are smeared by 0.1 eV, and their lifetimes, which would smooth peaks and dips, are left out.", "A reflectance is a flat surface's at normal incidence, and the colour is that of its mirror reflection in daylight. They and ε are means over polarisations. The film is free-standing and has that mean ε, and the sunlight is AM1.5G. The sphere is far smaller than the wavelength, and a value for a range is a mean over photon energy.", "The lowest plasmon is taken as the first energy at which ε₁ rises through zero with an ε₂ under 2, or under 5 if that zero is sharp. The strongest peak of energy loss can lie far higher. Over 8 eV ε₁ often grazes zero, so the plasmon can be many eV wide, and another zero could have counted. Its energy hasn't been tested against measurement."], "structure": {"cell": {"a": 4.263, "b": 12.733, "c": 6}, "sites": [["Mo", "2a", 0, 0, 0], ["Rh", "4l", 0, 0.5, 0.2501], ["Rh", "8n", 0, 0.1645, 0.2507], ["Zn", "2d", 0, 0, 0.5], ["Zn", "4i", 0, 0.3313, 0], ["Zn", "4j", 0, 0.3328, 0.5]], "relaxed_in": "r²SCAN", "starting_structure": "a guess, made by putting other elements into another crystal's structure, and relaxing or resizing it with learned potentials"}, "values": {"unscreened_plasma_energy_of_free_electrons_eV": 3.29, "least_unscreened_plasma_energy_over_polarisations_eV": 2.84, "polarisation_of_plasmon_and_onset": "along a", "lowest_plasmon_eV": 14.09, "interband_onset_eV": null, "reflectance_percent": {"450 nm": 60, "550 nm": 59, "633 nm": 59, "650 nm": 59}, "permittivity_at_633_nm": {"ε1": 5.3, "ε2": 33}, "interband_ε2": {"0.5 eV": 58, "0.75 eV": 46, "1 eV": 35, "1.25 eV": 31, "1.5 eV": 29, "2 eV": 32, "3 eV": 20, "5 eV": 7.1}, "colour_CIELAB": {"L*": 82, "a*": 0, "b*": 0, "C*": 0}, "sunlight_absorbed_by_an_opaque_piece_percent": 40, "daylight_through_a_10_nm_film_percent": 14, "width_of_hyperbolic_range_eV": 0.0, "absorption_of_a_small_sphere_in_water_um2_per_um3": {"400 to 700 nm": 10, "700 to 1350 nm": 3.8}, "mean_interband_ε2_from_800_to_2500_nm": 38}, "ground_state": {"method": "r²SCAN", "program": "dft", "energy_above_hull_meV_per_atom": 0, "magnetic_order": "none"}, "notes_on_the_results": {"notes": ["The free electrons' plasma energy is 3.29 eV (3.7 along a, 2.8 along b and 3.2 along c). The plasmon is given for light polarised along a, where the crystal conducts best. That polarisation's ε₁ first rises through zero at 0.74 eV, but with an ε₂ of 46 that is too damped to count as a plasmon. The lowest zero that is sharp, or has little loss, is the plasmon at 14.09 eV.", "For light polarised along a, the ε₂ of the transitions between bands is already over 1 at 0.3 eV, the lowest energy that is looked at, so no onset is given. A clear window, in which it stays under 1 just above the plasmon, is looked for only where the plasmon lies under 5 eV.", "The absorption of a small sphere of it in water has no strong, clear peak between 0.5 and 5 eV, but rises to 70 μm² per μm³ by 5 eV. The sphere's plasmon needs ε₁ near −3.5 and a small ε₂.", "From 7.25 eV to 7.93 eV, ε₁ is negative for one polarisation and positive for another, and that is the widest of several such stretches. But to count as hyperbolic it has to be larger in size than ε₂ in both, and no such range is 0.05 eV wide. Within that stretch it comes nearest at 7.64 eV, where ε is 0.45 + 4.6i along a, −0.29 + 4.4i along b and 0.37 + 4.1i along c."]}, "run_times": {"this_property": ["r²SCAN single point with independent-particle optics (12 atoms, 420 k-points, 210-point k-mesh for the optics, 175 bands, k·p interpolation between the k-points): 2.9 min on 4 vCPUs (AMD EPYC)."]}}